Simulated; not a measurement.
{"formula": "AgGaSnS4", "space_group": "I-4", "property": "orbital make-up of the electronic states", "method": {"name": "r²SCAN+rVV10, with Löwdin's projections of the states", "program": "our DFT code", "known_error": "In our tests on 61 crystals, our DFT code and VASP agreed within 0.05 eV on a centre and 1 point on a share nine times in ten, but another choice of orbitals often changes a share by 10 to 60% of itself, and typically moves a centre by 0.1 eV, or by 0.3 for an early metal's d and 0.7 for a metal's p."}, "notes": ["Our DFT code projects the states on free atoms' orbitals, made orthogonal by Löwdin's method, and our own script averages over energy, so counts and shares are approximate.", "A shell's centre is the mean energy of the middle 80% of its filled states, over all its element's atoms, and its marks are the means around their 10% and 90% points. Its count includes its share of the bonds, so a formally empty shell has one too.", "Energies are from the valence-band top, and states are counted down to −12 eV, or −17 for Ga 4s, Ga 4p, Sn 5s, Sn 5p and S 3p. A shell may have gaps between its marks, so its centre is a mean and needn't be a level. Weight in a distant band can pull a mark far out, and the centre too.", "The shares of the highest filled and the lowest empty state are means over any states that are degenerate with them. Those within 0.3 eV can differ, since a flatter band nearby can outweigh that state.", "The rest of the states lies in shells that aren't named, such as most elements' outer s, or in no orbital, as between the atoms. At the lowest empty state it is so large that the named shells are a poor description. Most metals' empty p shells aren't projected on, so their neighbours' counts and shares take in part of that weight.", "These states are calculated without spin–orbit coupling, which would split Sn 5p.", "The remaining notes are on the crystal's structure and ground state.", "r²SCAN+rVV10 puts Cu's and Ag's filled d levels too high, so such a compound's gap is typically 0.6 to 1.1 eV too narrow, and can close."], "values": {"filled_shells": {"Ag 4d": {"electrons_per_atom": 9.8, "centre_eV": -2.5, "lower_mark_eV": -3.8, "upper_mark_eV": -0.6}, "Ga 4s": {"electrons_per_atom": 1.0, "centre_eV": -7.73, "lower_mark_eV": -13.5, "upper_mark_eV": -4.4}, "Ga 4p": {"electrons_per_atom": 1.7, "centre_eV": null, "lower_mark_eV": null, "upper_mark_eV": -1.7}, "Sn 5s": {"electrons_per_atom": 1.2, "centre_eV": -8.18, "lower_mark_eV": -13.4, "upper_mark_eV": -4.7}, "Sn 5p": {"electrons_per_atom": 1.9, "centre_eV": null, "lower_mark_eV": null, "upper_mark_eV": -1.7}, "S 3p": {"electrons_per_atom": 4.6, "centre_eV": -2.45, "lower_mark_eV": -5.4, "upper_mark_eV": -0.3}}, "shares_within_0.3_eV_of_the_valence_band_top_percent": {"S 3p": 71, "Ag 4d": 24, "Ga 4p": 1, "Sn 5p": 1, "the rest": 3}, "shares_within_0.3_eV_of_the_conduction_band_bottom_percent": {"S 3p": 34, "Sn 5s": 22, "Ga 4s": 7, "Ag 4d": 1, "Sn 5p": 1, "the rest": 35}, "shares_of_the_highest_filled_state_percent": {"S 3p": 75, "Ag 4d": 21, "the rest": 3}, "shares_of_the_lowest_empty_state_percent": {"S 3p": 29, "Sn 5s": 22, "Ga 4s": 7, "Ag 4d": 1, "the rest": 40}}, "structure": {"cell": {"a": 5.702, "c": 10.171}, "sites": [["Ag", "2a", 0, 0, 0], ["Ga", "2c", 0, 0.5, 0.25], ["Sn", "2b", 0, 0, 0.5], ["S", "8g", 0.2381, 0.2434, 0.3591]], "relaxed_in": "r²SCAN+rVV10", "starting_structure": "a calculated one, made by putting other elements into a structure from the Materials Project or the Crystallography Open Database and relaxing it with the learned potential PET-OMat"}, "ground_state": {"method": "r²SCAN+rVV10", "program": "our DFT code", "energy_above_hull_meV_per_atom": 37, "magnetic_order": "none"}, "notes_on_the_results": {"notes": ["Part of Ga 4p lies far down, among the s bands, which pull its lower mark down to −12.7 eV, and can pull its centre too, which comes out at −6.15 eV, so neither is given as a value.", "Part of Sn 5p lies far down, among the s bands, which pull its lower mark down to −12.6 eV, and can pull its centre too, which comes out at −5.49 eV, so neither is given as a value."]}, "run_times": {"this_property": ["Our DFT code, r²SCAN+rVV10 single point with density of states (7 atoms, 5×5×5 k-mesh, 11×11×11 k-mesh for the density of states): 21 s on 16 vCPUs (AMD EPYC)."]}}